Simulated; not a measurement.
{"formula": "BaMo2O3(PO4)(P2O7)", "space_group": "Cc", "property": "relaxed structure and formation energy", "method": {"name": "r²SCAN+U (U = 2.7 eV on Mo)", "program": "dft", "known_error": "On oxides and halides with a U in our tests, it missed measured formation enthalpies by 0.03 eV per atom and volumes by 1% on average. Its competing phases and elements may have used any of our builds. Put on one zero, their energies agreed within 0.13 meV per atom in nine of ten, but about one magnetic run in fifty ended in another state."}, "notes": ["A learned potential took the relaxation's first steps, and DFT finished it. No distortion of lower symmetry was looked for, except any that an order of spins or orbitals brings, so the crystal may be unstable against one.", "The hull is built from a list of measured and predicted phases of these elements, in the same method. Most of those were relaxed by a learned potential and then loosely by DFT, which in a few left the potential's cell as it was.", "The energies of the metals with a U, and of O₂, F₂ and Cl₂, each have a shift that is fitted to measured formation enthalpies.", "A label such as Mo1 counts that element's sites, in the structure's order.", "The formation energy is relative to bcc Ba, Mo's fitted energy, black P (measured enthalpies usually start from red P or else from white P, which lies higher) and O₂'s fitted energy.", "Our list of phases has no other structure of this formula, so none was compared.", "The gap in r²SCAN+U may be too narrow, but a U on Mo or W can also open a gap in a crystal that is really a metal.", "r²SCAN+U can choose the wrong magnetic order, or give one to a crystal that really has none.", "A U can give moments to a compound with one d electron that really has none, as it does the metal SrVO₃, and VO₂, whose ions really pair."], "caution": "Some of these results are doubtful; see the notes after them.", "structure": {"cell": {"a": 13.123, "b": 9.698, "c": 8.673, "beta": 99.54}, "sites": [["Ba", "4a", -0.0013, 0.0434, -0.0025], ["Mo", "4a", 0.1529, 0.3326, 0.3436], ["Mo", "4a", 0.348, 0.1506, 0.1687], ["P", "4a", 0.0087, 0.4313, 0.0031], ["P", "4a", 0.2207, 0.1146, 0.8079], ["P", "4a", 0.2842, 0.3926, 0.6966], ["O", "4a", 0.0552, 0.3327, 0.1376], ["O", "4a", 0.0812, 0.2284, 0.439], ["O", "4a", 0.0913, 0.4945, 0.9192], ["O", "4a", 0.1135, 0.0629, 0.7481], ["O", "4a", 0.2225, 0.2758, 0.7703], ["O", "4a", 0.2284, 0.4773, 0.2275], ["O", "4a", 0.2327, 0.2062, 0.2717], ["O", "4a", 0.2352, 0.1093, 0.9882], ["O", "4a", 0.2699, 0.3644, 0.5184], ["O", "4a", 0.3095, 0.0498, 0.7436], ["O", "4a", 0.3829, 0.3087, 0.1152], ["O", "4a", 0.3976, 0.394, 0.7585], ["O", "4a", 0.4402, 0.1632, 0.3872], ["O", "4a", 0.4511, 0.046, 0.0705]], "relaxed_in": "r²SCAN+U (U = 2.7 eV on Mo)", "before_relaxation": {"source": "a calculated one from the Materials Project", "space_group": "Cc", "cell": {"a": 13.107, "b": 9.684, "c": 8.655, "beta": 99.4}, "sites": [["Ba", "4a", 0, 0.0457, 0], ["Mo", "4a", 0.1519, 0.3325, 0.3451], ["Mo", "4a", 0.3454, 0.1498, 0.171], ["P", "4a", 0.0076, 0.4313, 0.0041], ["P", "4a", 0.2221, 0.1178, 0.8074], ["P", "4a", 0.2845, 0.3954, 0.697], ["O", "4a", 0.0541, 0.3297, 0.1335], ["O", "4a", 0.082, 0.2227, 0.4358], ["O", "4a", 0.0894, 0.4969, 0.9211], ["O", "4a", 0.1148, 0.0679, 0.7481], ["O", "4a", 0.2255, 0.2795, 0.777], ["O", "4a", 0.2272, 0.4752, 0.2258], ["O", "4a", 0.2362, 0.2039, 0.2683], ["O", "4a", 0.2379, 0.1065, 0.9877], ["O", "4a", 0.2704, 0.3616, 0.5204], ["O", "4a", 0.3103, 0.0543, 0.7406], ["O", "4a", 0.3827, 0.3052, 0.1129], ["O", "4a", 0.3976, 0.4, 0.7587], ["O", "4a", 0.4391, 0.1598, 0.3838], ["O", "4a", 0.4487, 0.0444, 0.0733]]}}, "values": {"formation_energy_eV_per_atom": -2.463, "energy_above_hull_meV_per_atom": 0, "band_gap_eV": 1.58, "gap_is_direct": true, "least_direct_gap_eV": 1.58, "density_g_per_cm3": 3.94, "volume_Å3_per_atom": 13.61, "magnetic_order": "ferromagnetic", "kind_of_order_is_decided_in_this_method": false, "net_moment_μB_per_formula_unit": 1.0, "dimensions_of_bonding": 3, "is_polar": true, "nearest_neighbours_Å": {"P–O": 1.5, "Mo–O": 1.69, "Ba–O": 2.64}, "neighbours": {"Ba": "10 O at 2.64 to 3.18 Å [1 more O at 3.70 Å]", "Mo1": "6 O at 1.69 to 2.07 Å [MoO₆ octahedron, uneven bonds, angles 81 to 100°]", "Mo2": "6 O (1 at 1.69 and 5 at 1.96 to 2.14 Å) [MoO₆ octahedron, uneven bonds, angles 83 to 100°]", "P1, P2 and P3": "4 O at 1.50 to 1.60 Å", "O1, O8, O9 and O13": "1 P at 1.54 to 1.55 Å, 1 Mo at 1.99 to 2.08 Å (P–O–Mo 137 to 141°) and 1 Ba at 3.06 to 3.18 Å", "O2 and O11": "1 Mo at 1.69 Å and 1 Ba at 2.93 to 3.01 Å", "O3, O6, O10 and O14": "1 P at 1.50 to 1.53 Å and 1 Mo at 1.99 to 2.14 Å (P–O–Mo 137 to 163°)", "O4 and O12": "1 P at 1.50 Å and 2 Ba at 2.64 to 2.87 Å", "O5": "2 P at 1.59 and 1.60 Å (144° apart)", "O7": "2 Mo at 1.79 and 1.96 Å (153° apart)"}, "shortest_distances_of_other_pairs_Å": {"Mo–Mo": 3.64}, "lowest_mixture_of_other_formulas": [{"formula": "BaMo2O2(P2O7)2", "space_group": "P2_1/c", "share_of_atoms": 0.575, "formation_energy_eV_per_atom": -2.487, "structure_is_from": "the Materials Project"}, {"formula": "BaMo2O4(PO4)2", "space_group": "P2_1/c", "share_of_atoms": 0.425, "formation_energy_eV_per_atom": -2.429, "structure_is_from": "the Materials Project"}], "energy_above_that_mixture_meV_per_atom": -1}, "notes_on_the_results": {"notes": ["Another state ties with parallel spins, which are shown by convention.", "The lowest orders that were compared lie within 1 meV per magnetic atom of each other, so in this method the crystal would order only below about 10 K, if at all, unless other pairs of spins couple more strongly.", "Through its 10 O, Ba shares edges with 2 Ba and 3 P, and corners with 6 Mo and 2 P. Through its 6 O, each Mo shares corners with 3 Ba, 1 Mo (Mo–O–Mo 153°) and 4 P. Through its 4 O, P1 shares an edge with 1 Ba, and corners with 4 Mo. Through their 4 O, P2 and P3 each share an edge with 1 Ba, and corners with 1 Ba, 2 Mo and 1 P (P–O–P 144°).", "The relaxed crystal is itself among the listed phases, one from the Materials Project, and the Materials Project or the COD lists a sample in its space group.", "The magnetic order is undecided, since the lowest states are too close to rank with confidence.", "The gap depends on the order: in r²SCAN+U and on the same k-points, another state, with opposed spins and no net moment, has a gap that is 0.20 eV wider.", "Occupations of the d shells' natural orbitals, out of 1 for each spin, with U = 2.7 eV on Mo: Mo1, majority 0.45, 0.42, 0.40, 0.38, 0.36 and minority 0.41, 0.39, 0.37, 0.35, 0.30; Mo2, majority 0.92, 0.41, 0.37, 0.36, 0.33 and minority 0.38, 0.32 × 2, 0.31, 0.17.", "The electrons with a U may settle in several states, and this is the lowest that a search found in this cell.", "The band gap is direct, at the zone-boundary point k = (1, 0, 0). Both edges of the gap belong to the majority spin. Here k is in the reciprocal axes of the conventional cell."]}, "run_times": {"relaxation_and_ground_state": ["The learned potential PET-MAD, first guess at the structure, which DFT may not use (40 atoms): 22 s on 4 vCPUs (AMD EPYC).", "r²SCAN+U single point, 20 runs: from 13 s (40 atoms, 12 k-points, spin-polarised, light settings) to 2.0 min (80 atoms, 48 k-points, spin-polarised) on 16 vCPUs, summing to 15 min.", "r²SCAN+U single point (40 atoms, 18 k-points, light settings): 25 s on 4 vCPUs (AMD EPYC).", "r²SCAN+U relaxation, 3 runs (40 atoms): from 28 s (18 k-points, 9 steps) to 72 s (84 k-points, 5 steps) on 16 vCPUs (AMD EPYC), summing to 2.7 min.", "r²SCAN+U search for the lowest filling of the orbitals (40 atoms, 9 k-points, spin-polarised, light settings): 2.4 min on 4 vCPUs (AMD EPYC).", "r²SCAN+U single point with band energies, 2 runs (40 atoms, 96 k-points, spin-polarised): 87 s (bands at 25 k-points) and 2.9 min (bands at 73 k-points) on 16 vCPUs (AMD EPYC).", "Together these used 6.1 vCPU-hours."]}}